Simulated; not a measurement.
{"formula": "Na3Sc3CrO8", "space_group": "R-3m", "property": "electric field gradients and quadrupole couplings", "method": {"name": "r²SCAN+U (U = 1 eV on Cr)", "program": "dft", "known_error": "In our tests on 74 crystals, none a known magnet or with a U, 83 quadrupole couplings lay typically 10% from the measured ones, but small ones can be far off, and in four salts with nearly degenerate d orbitals Fe's Mössbauer splittings were mostly 1.6 to 3 times too large."}, "notes": ["The gradients are for atoms at rest. Vzz is the tensor's principal value of largest size. A coupling is the size of eQVzz/h, for the isotope's tabulated quadrupole moment Q (Stone, IAEA, INDC(NDS)-0833, 2021). A site's number counts its element's sites in the structure's order.", "The gradients are those of the magnetic state, whose order, uneven filling of the orbitals or slight distortion can give a site a gradient or an asymmetry that the structure's symmetry forbids. Where it makes a site's atoms differ, the largest is given. An NQR line leaves out the hyperfine field of that order, which would split it.", "The remaining notes are on the crystal's structure and ground state.", "r²SCAN+U can choose the wrong magnetic order, or give one to a crystal that really has none."], "caution": "The crystal's structure or ground state is in some doubt; see the notes after the results.", "values": {"sites": {"Na": {"Vzz_1e21_V_per_m2": -1.1, "asymmetry": 0.07, "isotope": "23Na", "quadrupole_coupling_size_MHz": 2.76, "highest_NQR_line_MHz": 1.38}, "Sc": {"Vzz_1e21_V_per_m2": 3.95, "asymmetry": 0.01, "isotope": "45Sc", "quadrupole_coupling_size_MHz": 21.0, "highest_NQR_line_MHz": 4.5}, "Cr": {"Vzz_1e21_V_per_m2": 10.7, "asymmetry": 0.05, "isotope": "53Cr", "quadrupole_coupling_size_MHz": 38.7, "highest_NQR_line_MHz": 19.3}, "O1": {"Vzz_1e21_V_per_m2": 1.21, "asymmetry": 0.01, "isotope": "17O", "quadrupole_coupling_size_MHz": 0.746, "highest_NQR_line_MHz": 0.224}, "O2": {"Vzz_1e21_V_per_m2": 4.15, "asymmetry": 0.63, "isotope": "17O", "quadrupole_coupling_size_MHz": 2.57, "highest_NQR_line_MHz": 0.723}}}, "structure": {"cell": {"a": 6.185, "c": 16.249}, "sites": [["Na", "9d", 0.5, 0, 0.5], ["Sc", "9e", 0.5, 0, 0], ["Cr", "3a", 0, 0, 0], ["O", "6c", 0, 0, 0.2662], ["O", "18h", 0.1542, 0.8458, 0.0641]], "relaxed_in": "r²SCAN+U (U = 1 eV on Cr)", "starting_structure": "a calculated one from the Alexandria database"}, "ground_state": {"method": "r²SCAN+U", "program": "dft", "energy_above_hull_meV_per_atom": 66, "magnetic_order": "antiferromagnetic", "kind_of_order_is_decided_in_this_method": false}, "notes_on_the_results": {"notes": ["Among the atoms of Na, Vzz lies along 3 different directions.", "The remaining notes are on the crystal's structure and ground state.", "The magnetic order is undecided, since the lowest states are too close to rank with confidence.", "The gap depends on the order: in r²SCAN+U and on the same k-points, another state, with a net moment of 2.0 μB per formula unit, has a gap that is 0.20 eV narrower.", "The electrons with a U may settle in several states, and this is the lowest that a search found in this cell.", "In our tests on oxides of tetravalent or pentavalent Cr, so narrow a gap in r²SCAN with a U was typically a quarter of HSE06's. So it may be several times too narrow, though the only one that we could set against measurement was too wide."]}, "run_times": {"this_property": ["r²SCAN+U single point with electric field gradients (30 atoms, 108 k-points, spin-polarised): 12 s on 16 vCPUs (AMD EPYC)."]}}